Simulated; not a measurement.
{"film": "amorphous In–Ga–Zn oxide (In:Ga:Zn = 2:1:3)", "defect": "one added H", "method": "Plane-wave PAW DFT in VASP 6.6.1, with the potentials In_d, Ga_d_GW, Zn, O and H, at 450 eV, in a periodic amorphous cell of about 72 metal atoms, made self-consistent at the one k-point (¼, ¼, ¼). Each run begins with a rough one in PBEsol, which in a charged cell gives a BRMIX warning, as it starts from neutral atoms. Every run is a single point at a structure that r²SCAN relaxed in our DFT code, in a cell that a learned potential had quenched. A defect's structure is a minimum from a search about one site. It needn't be the lowest there, nor its charge the stable one. The cell has one defect for about 100 O, and a uniform background cancels any charge. Its O are matched to the perfect film's by the least movement, which also names any vacant site, and a distance from the defect is from the nearest of that site and its H. r²SCAN and LAK are meta-GGAs, and HSE06 is a screened hybrid. A quadrupole coupling, as NMR sees it, is C_Q = eQV_zz/h, where V_zz is the largest principal value in size of the electric field gradient at the nucleus, with the atoms at rest and no spin. η is that tensor's asymmetry, from 0 to 1, and near 1 the sign of C_Q means little. Q is 2.85783 for ²H, −25.58 for ¹⁷O, 772 for ¹¹⁵In, 107 for ⁷¹Ga and 122 for ⁶⁷Zn, in mb (Pyykkö, Mol. Phys. 116, 1328, 2018), the last good to 8%. The cores are frozen, so their polarisation is left out. The atoms described are any H, any hydroxyl's O, the nearest metal to any H on metal and, where electrons are trapped, the nearby metal or pair of metals whose spheres gain most s electrons in r²SCAN. Beside an H, those must also match the metals that hold the electrons in our DFT code. If that leaves no O or no metal, the most changed one is added, which is that within 4 Å whose 1s level the defect moves most, up or down. In, Ga and Zn count as bonded to O within 2.65, 2.35 and 2.5 Å, and to H within 2.45, 2.2 and 2.25, and H to O within 1.3.", "film's_making": "The film is modelled by 7 cubic, periodic and stoichiometric cells of 162 atoms, with no surface and no hydrogen of their own. A learned potential cooled each from a melt, at 10 K/ps from 1,900 to 700 K, at no pressure. 3 more of this film's cells were dropped for beginning to crystallise. r²SCAN relaxed the cells to zero pressure, though a cube keeps a shear stress of about 1 GPa, and aged them: it put a vacancy (neutral, and +2) or a proton at each O, or a hydride beside each metal atom, relaxed, undid that and relaxed again, and kept any form that was over 0.04 eV lower with no O–O or metal–metal bond. A wider search can still find lower ones. A sputtered or ALD film isn't made so, and its structure may differ.", "known_errors": "Against PySCF's r²SCAN with all electrons in 11 small molecules, the gradients at In, Ga and Zn were on average 10 to 12% too small with the usual potentials, and 2 to 4% with semicore ones, which free the next s and p shells. With either they were about 4% too small at O, and 3% too large at H. In four cells of amorphous InGaZnO₄, semicore potentials raised In's by 10%, Ga's by 9% and Zn's by 4%. No value here is corrected for that. In five defects' cells with the usual potentials, a cutoff of 600 eV or four k-points moved an element's in r²SCAN by under 1% on average. No larger cell was tried, and no second code has repeated a film.", "lab_check": "Against seven measured couplings of Zn, Ga and O in crystalline oxides and hydroxides, r²SCAN's median miss was 20%, which misses our bar of 15%, LAK's 20% and HSE06's 18%. r²SCAN's were 20 to 26% too small at three Ga, 43% at the one Zn, and up to 17% too large at three O. With semicore potentials, which we tried afterwards, its median miss was 18%. We found none at In or H, or in a film.", "series": "Quadrupole couplings: added H atoms in amorphous In–Ga–Zn oxide (In:Ga:Zn = 2:1:3)", "cell": {"name": "cell 6, site 121", "atoms_with_no_defect": "In24 Ga12 Zn36 O90", "side_Å": 12.56, "film's_density_g/cm³": 6.06}, "charge": "−1", "hydrogen_is": "a hydroxyl", "atoms_within_4_Å_of_the_defect_or_described_below,_by_their_numbers_in_this_cell,_xyz_in_Å": "H 162: 0.00 0.00 0.00; O 77: 0.00 0.99 0.00; O 157: -0.11 -1.60 -0.25; Zn 41: 1.75 -1.31 -1.00; Ga 24: -0.52 1.66 1.77; Ga 30: -0.26 1.83 -1.66; O 101: 2.57 0.20 -0.16; Ga 27: -1.72 -1.56 -1.20; O 134: 0.99 0.63 2.49; O 95: -2.11 0.66 1.75; O 96: 0.18 0.76 -3.13; O 86: -3.08 -0.39 -0.91; Zn 36: 1.24 -1.38 2.72; Ga 25: 2.76 0.94 1.76; In 8: -2.24 -1.21 2.41; O 124: -0.15 3.38 1.14; Zn 69: -0.01 -3.56 -0.39; O 144: 1.20 3.06 -1.62; O 105: -0.48 -2.14 3.03; In 9: -2.77 2.22 -1.22; O 104: 1.50 -2.16 -2.72; In 15: 3.01 2.13 -0.90; O 121: -1.49 -1.75 -3.02", "about_this_form": ["Its H is bonded as at charge +1, and metals nearby trap the two further electrons. Except in Ga-rich films with no In, such forms nearly always lie over their site's form at +1 in HSE06, even with the Fermi level at the conduction edge.", "The film doesn't go back once this defect is undone, so its changes include a lasting rearrangement."], "nuclei": [{"nucleus": "²H of atom 162", "is": "a hydroxyl's H", "neighbours_(and_how_many_O_each_metal_has)": "nearest O at 0.987 and 1.62 Å; its O has Ga at 1.88 Å (3 O), Ga at 1.96 Å (5 O)", "C_Q_MHz": {"r²SCAN": 0.215, "LAK": 0.213, "HSE06": 0.216}, "η": {"r²SCAN": 0.1, "LAK": 0.1, "HSE06": 0.1}}, {"nucleus": "¹⁷O of atom 77", "is": "a hydroxyl's O", "neighbours_(and_how_many_O_each_metal_has)": "Ga at 1.88 Å (3 O), Ga at 1.96 Å (5 O); H at 0.987 Å", "from_the_defect_Å": 0.99, "in_the_perfect_film": "Ga at 1.80 Å (4 O), Ga at 2.06 Å (5 O), In at 2.09 Å (6 O)", "moved_from_there_Å": 1.48, "in_the_perfect_film_in_r²SCAN": {"C_Q_MHz": 5.0, "η": 0.08}, "C_Q_MHz": {"r²SCAN": 6.86, "LAK": 6.77, "HSE06": 7.04}, "η": {"r²SCAN": 0.49, "LAK": 0.57, "HSE06": 0.47}}, {"nucleus": "¹¹⁵In of atom 9", "is": "a metal with a share of the trapped electrons", "neighbours": "O at 2.08, 2.19, 2.25 and 2.64 Å; nearest metal Ga at 2.58 Å", "from_the_defect_Å": 3.75, "in_the_perfect_film": "O at 2.07, 2.09, 2.15, 2.19, 2.40 and 2.49 Å; nearest metal Zn at 2.97 Å", "moved_from_there_Å": 0.35, "s_electrons_gained_in_r²SCAN": 0.15, "in_the_perfect_film_in_r²SCAN": {"C_Q_MHz": -214, "η": 0.17}, "C_Q_MHz": {"r²SCAN": -471, "LAK": -482, "HSE06": -500}, "η": {"r²SCAN": 0.44, "LAK": 0.42, "HSE06": 0.42}}, {"nucleus": "⁷¹Ga of atom 30", "is": "a metal with a share of the trapped electrons", "neighbours": "O at 1.87, 1.88 and 1.91 Å; nearest metal In at 2.58 Å", "from_the_defect_Å": 2.49, "in_the_perfect_film": "O at 1.80, 1.84, 1.84 and 1.89 Å; nearest metal In at 2.91 Å", "moved_from_there_Å": 0.89, "s_electrons_gained_in_r²SCAN": 0.08, "in_the_perfect_film_in_r²SCAN": {"C_Q_MHz": 17.1, "η": 0.76}, "C_Q_MHz": {"r²SCAN": -14.4, "LAK": -16.4, "HSE06": -15.2}, "η": {"r²SCAN": 0.97, "LAK": 0.85, "HSE06": 0.96}}], "other_atoms_within_4_Å": {"columns": "the atom (and its neighbours), its distance from the defect in Å, C_Q in MHz in the perfect film in r²SCAN, the same here in r²SCAN, LAK and HSE06, and η here in r²SCAN", "rows": ["O 157 (GaZn2, was GaZn3) 1.62 -3.16 -3.72 -3.59 -3.84 0.86", "Zn 41 (4 O) 2.40 23.7 38.9 39.7 39.2 0.62", "Ga 24 (5 O, was 4 O) 2.48 -21.3 -15.3 -15.5 -15.9 0.80", "O 101 (InGaZn2, was InGaZn) 2.58 4.31 4.61 4.49 4.67 0.21", "Ga 27 (4 O, was 5 O) 2.61 -12.5 -11.4 -11.4 -12.1 0.89", "O 134 (InGa2Zn) 2.76 -4.22 -4.13 -4.02 -4.21 0.66", "O 95 (In2Ga) 2.83 -4.92 -5.04 -4.77 -5.29 0.93", "O 96 (InGaZn2) 3.23 -2.44 -3.80 -3.56 -3.89 0.81", "O 86 (In2GaZn) 3.24 4.04 -4.29 -4.10 -4.44 0.61", "Zn 36 (4 O) 3.29 -12.5 21.4 21.9 21.9 0.74", "Ga 25 (5 O, was 4 O) 3.41 15.3 15.8 16.0 16.4 0.50", "In 8 (4 O) 3.51 346 309 305 329 0.97", "O 124 (Ga2Zn) 3.57 4.02 4.40 4.21 4.52 0.58", "Zn 69 (5 O) 3.58 9.8 16.0 16.3 16.5 0.41", "O 144 (In2Ga2) 3.66 -3.51 3.97 3.73 4.12 0.10", "O 105 (In2Zn2) 3.74 -2.84 -3.47 -3.29 -3.63 0.50", "O 104 (InGaZn2) 3.78 1.97 -2.26 -2.19 -2.34 0.94", "In 15 (6 O, was 5 O) 3.79 207 206 203 216 0.26", "O 121 (In2Ga) 3.80 5.47 5.10 4.80 5.29 0.30"]}, "run_times": ["r²SCAN ground state, with core levels and field gradients, in VASP, 2 runs (162 to 163 atoms): 597 to 612 s each on 16 vCPUs (Intel Xeon).", "LAK ground state, with core levels and field gradients, in VASP (163 atoms): 684 s on 16 vCPUs (AMD EPYC).", "HSE06 ground state, with core levels and field gradients, in VASP (163 atoms): 2,547 s on 16 vCPUs (Intel Xeon)."]}